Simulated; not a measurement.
{"formula": "Sr2Ga", "space_group": "C2/m", "property": "plasma frequency and Fermi velocity", "method": {"name": "r²SCAN", "program": "The DFT code and BoltzTraP2 26.3.1", "known_error": "In our tests on 28 metals, its plasma frequencies missed the measured ones by 13% in the median and were mostly too high, most of all in the magnets Fe and FeSn, at 1.7 and 2.6 times the measured."}, "notes": ["BoltzTraP2 interpolated the bands from 916 irreducible k-points. The sums over the Fermi surface are at 300 K, without spin–orbit coupling. The plasma frequency is Drude's, unscreened. All electrons are taken to have one mean free path λ, which isn't calculated. Correlations that make electrons heavier are left out.", "These are the figures of the magnetic order that is given, and can change much with that order."], "structure": {"cell": {"a": 13.584, "b": 4.745, "c": 9.001, "beta": 125.41}, "sites": [["Sr", "4i", 0.0743, 0, 0.3664], ["Sr", "4i", 0.314, 0, 0.9052], ["Ga", "4i", 0.3937, 0, 0.3438]], "relaxed_in": "r²SCAN", "starting_structure": "a calculated one from the Alexandria database"}, "values": {"plasma_frequency_eV": 1.84, "rms_fermi_velocity_1e5_m_per_s": 3.19, "resistivity_times_mean_free_path_1e-16_ohm_m2": 50.3, "lowest_plasma_frequency_eV": 1.42, "highest_plasma_frequency_eV": 2.12, "resistivity_times_mean_free_path_along_best_axis_1e-16_ohm_m2": 38.9, "resistivity_times_mean_free_path_along_worst_axis_1e-16_ohm_m2": 82.3}, "ground_state": {"method": "r²SCAN", "program": "dft", "energy_above_hull_meV_per_atom": null, "magnetic_order": "antiferromagnetic"}, "notes_on_the_results": {"notes": ["The plasma frequency is 2.12 eV along b, 1.93 at 15° from c and 1.42 at 15° from the normal to the bc plane, with a root mean square of 1.84. On their own k-mesh, these sums have 0.50 states per eV and atom at the Fermi level.", "The resistivity times λ is 38.9 × 10⁻¹⁶ Ω m² along b, 45.9 at 14° from c and 82.3 at 14° from the normal to the bc plane, with a harmonic mean of 50.3.", "The remaining notes are on the crystal's structure and ground state.", "The spin density's absolute value adds up to 0.69 μB per formula unit, and the moments within atomic spheres, without their signs, to 0.02. Before it's relaxed, this state lies 9.6 meV per atom below the one without spin. DFT often gives a metal weak moments that the real one lacks, so this one's may not be real.", "The lowest ferrimagnetic state lies 2.4 meV per atom above this one, with the full k-points and before either is relaxed.", "The energy above the hull has no value, since the competing phases weren't searched for spins that no one atom holds, which could lower them too. Another structure of this formula, one from Alexandria in space group C2/m too but with its atoms arranged differently, lies 47 meV per atom below the crystal's state without spin."]}, "run_times": {"this_property": ["r²SCAN single point with band energies, 2 runs (12 atoms, 216 k-points, spin-polarised): 4.9 min (bands at 48 k-points) and 6.5 min (bands at 128 k-points) on 4 vCPUs (Intel Xeon).", "r²SCAN single point with band energies, 5 runs (12 atoms, 216 k-points, spin-polarised): from 76 s (bands at 330 k-points) to 4.6 min (bands at 320 k-points) on 16 vCPUs (Intel Xeon), summing to 15 min.", "BoltzTraP2, band interpolation and Boltzmann transport, 4 runs (12 atoms): from 4 s (20 bands, 128 irreducible k-points) to 17 s (20 bands, 916 irreducible k-points) on 4 vCPUs (AMD EPYC), summing to 30 s.", "Together these used 4.8 vCPU-hours."]}}